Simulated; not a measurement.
{"formula": "NaZr2VF11", "space_group": "C2/m", "property": "relaxed structure and formation energy", "method": {"name": "r²SCAN+U (U = 1 eV on V)", "program": "dft", "known_error": "On oxides and halides with a U in our tests, it missed measured formation enthalpies by 0.03 eV per atom and volumes by 1% on average. Its competing phases and elements may have used any of our builds. Put on one zero, their energies agreed within 0.13 meV per atom in nine of ten, but about one magnetic run in fifty ended in another state."}, "notes": ["The hull is built from a list of measured and predicted phases of these elements, in the same method. Most of those were relaxed by a learned potential and then loosely by DFT, which in a few left the potential's cell as it was.", "The energies of the metals with a U, and of O₂, F₂ and Cl₂, each have a shift that is fitted to measured formation enthalpies.", "In our tests on fluorides of Cr and Co, the method favoured the metal's higher valence by about 0.2 eV per metal atom, which bears on the energy above the hull.", "A label such as F1 counts that element's sites, in the structure's order.", "Our list of phases has no other structure of this formula, so none was compared.", "Its gap is called direct or indirect in the zone of the magnetic cell, which is twice as large as the crystal's primitive cell and folds its bands.", "In our tests on five chlorides and bromides, the gap in r²SCAN with a U was up to 1.5 eV too narrow. We have tested no fluoride, whose gap may be several eV too narrow.", "r²SCAN+U can choose the wrong magnetic order, or give one to a crystal that really has none."], "caution": "Some of these results are doubtful; see the notes after them.", "values": {"formation_energy_eV_per_atom": -3.741, "energy_above_hull_meV_per_atom": 0, "band_gap_eV": 2.14, "gap_is_direct": true, "least_direct_gap_eV": 2.14, "density_g_per_cm3": 3.55, "volume_Å3_per_atom": 14.5, "magnetic_order": "antiferromagnetic", "kind_of_order_is_decided_in_this_method": true, "net_moment_μB_per_formula_unit": 0.0, "dimensions_of_bonding": 3, "is_polar": false, "nearest_neighbours_Å": {"Zr–F": 1.96, "V–F": 2.07, "Na–F": 2.2}, "neighbours": {"Na": "8 F (2 at 2.20, 2 at 2.23 and 4 at 2.74 Å) [distorted NaF₈ hexagonal bipyramid]", "Zr": "7 F at 1.96 to 2.15 Å [ZrF₇ pentagonal bipyramid]", "V": "6 F (2 at 2.07 and 4 at 2.09 Å) [VF₆ octahedron, angles 84 to 96°]", "F1": "2 Zr at 2.09 Å (180° apart)", "F2": "2 Zr at 2.15 Å and 1 Na at 2.23 Å", "F3": "1 Zr at 2.02 Å and 1 V at 2.07 Å (Zr–F–V 174°)", "F4": "1 Zr at 1.96 Å and 1 Na at 2.20 Å", "F5": "1 Zr at 2.06 Å, 1 V at 2.09 Å (Zr–F–V 147°) and 1 Na at 2.74 Å"}, "shortest_distances_of_other_pairs_Å": {"Zr–Zr": 3.62, "Na–Zr": 3.84, "Na–V": 3.9, "Zr–V": 3.98}, "lowest_mixture_of_other_formulas": [{"formula": "Na7Zr6F31", "space_group": "R3", "share_of_atoms": 0.419, "formation_energy_eV_per_atom": -3.789, "structure_is_from": "the Materials Project"}, {"formula": "ZrF4", "space_group": "P2_1/c", "share_of_atoms": 0.381, "formation_energy_eV_per_atom": -4.062, "structure_is_from": "the Materials Project"}, {"formula": "VF2", "space_group": "P4_2/mnm", "share_of_atoms": 0.2, "formation_energy_eV_per_atom": -2.998, "structure_is_from": "the Materials Project"}], "energy_above_that_mixture_meV_per_atom": -6}, "structure": {"cell": {"a": 9.19, "b": 6.764, "c": 7.808, "beta": 116.34}, "sites": [["Na", "2a", 0, 0, 0], ["Zr", "4i", 0.4966, 0, 0.7662], ["V", "2c", 0, 0, 0.5], ["F", "2d", 0, 0.5, 0.5], ["F", "4g", 0, 0.329, 0], ["F", "4i", 0.2511, 0, 0.6479], ["F", "4i", 0.2658, 0, 0.1068], ["F", "8j", 0.0125, 0.2064, 0.3077]], "relaxed_in": "r²SCAN+U (U = 1 eV on V)", "before_relaxation": {"source": "a calculated one from the Materials Project", "space_group": "C2/m", "cell": {"a": 9.339, "b": 6.889, "c": 7.931, "beta": 116.08}, "sites": [["Na", "2a", 0, 0, 0], ["Zr", "4i", 0.4957, 0, 0.7653], ["V", "2c", 0, 0, 0.5], ["F", "2d", 0, 0.5, 0.5], ["F", "4g", 0, 0.3302, 0], ["F", "4i", 0.2514, 0, 0.6467], ["F", "4i", 0.2675, 0, 0.1103], ["F", "8j", 0.0133, 0.2078, 0.3081]]}}, "notes_on_the_results": {"notes": ["A learned potential took the relaxation's first steps, and DFT finished it. Its relaxation looked for no distortion of lower symmetry, except any that an order of spins or orbitals brings. A separate calculation of its harmonic phonons, in the same method, gave an imaginary mode. That may mean that the crystal would distort at 0 K, but in a metal or a magnet it can also be only an error of that calculation. These values are for the structure as given.", "The lowest orders that were compared lie within 1 meV per magnetic atom of each other, so in this method the crystal would order only below about 10 K, if at all, unless other pairs of spins couple more strongly.", "Through its 8 F, Na shares edges with 4 Zr and 2 V, and corners with 2 Zr. Through its 7 F, Zr shares edges with 2 Na and 1 Zr, and corners with 1 Na, 1 Zr and 3 V. Through its 6 F, V shares edges with 2 Na, and corners with 6 Zr.", "The formation energy is relative to bcc Na, ω-Zr (not its usual form), V's fitted energy and F₂'s fitted energy.", "The relaxed crystal is itself among the listed phases, one from the Materials Project, and the Materials Project or the COD lists a sample in its space group.", "Occupations of the d shells' natural orbitals, out of 1 for each spin, with U = 1 eV on V: V, majority 0.99 × 2, 0.98, 0.10 × 2 and minority 0.09 × 2, 0.03 × 3."]}, "run_times": {"relaxation_and_ground_state": ["r²SCAN+U single point, 6 runs (15 atoms): from 8 s (48 k-points, light settings) to 16 s (48 k-points, spin-polarised) on 4 vCPUs (AMD EPYC), summing to 63 s.", "r²SCAN+U single point, 8 runs (spin-polarised): from 9 s (30 atoms, 24 k-points, light settings) to 25 s (30 atoms, 96 k-points) on 16 vCPUs (AMD EPYC), summing to 98 s.", "r²SCAN+U relaxation (15 atoms, 48 k-points, spin-polarised, 6 steps): 12 s on 16 vCPUs (AMD EPYC).", "r²SCAN+U single point with band energies, 2 runs (30 atoms, 96 k-points, spin-polarised): 37 s (bands at 61 k-points) and 39 s (bands at 64 k-points) on 16 vCPUs (AMD EPYC).", "Together these used 54 vCPU-minutes."]}}